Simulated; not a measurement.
{"formula": "FeGe2O4", "space_group": "Imma", "property": "electronic permittivity and Born charges", "method": {"name": "HSE06 perturbation theory, with the ions held, on the structure from r²SCAN+U (U = 2.5 eV on Fe), in its magnetic order", "program": "dft", "known_error": "In our tests of HSE06 on 15 magnetic insulators, beside four in which it gave no value or didn't finish, the electronic permittivity was typically 6% from the measured one, and no crystal's mean error was much over 10%, except in two compounds of Eu, whose values were 20 and 51% too high."}, "notes": ["The indices and the reflectance, at normal incidence, hold well below the gap and above the vibrations, and the polarisability is by Clausius and Mossotti's relation. A single permittivity is a mean over directions, and the single index and the reflectance follow from the mean electronic permittivity. The principal indices are listed lowest first, and the birefringence is their spread.", "Tensors have x along a and y in the plane of a and b, and a Born tensor is that of the atom at its site's listed position, with a row for each direction of the field. An element's sites are numbered in the structure's order.", "The remaining notes are on the crystal's structure and ground state.", "In our tests on oxides, the gap in r²SCAN with a U missed measured ones by 0.5 eV on average, and was about as often too wide as too narrow.", "r²SCAN+U can choose the wrong magnetic order, or give one to a crystal that really has none.", "With a U, an order of the d orbitals can distort a crystal far more than it really does."], "caution": "Some of these results are doubtful; see the notes after them.", "structure": {"cell": {"a": 5.988, "b": 5.997, "c": 9.229}, "sites": [["Fe", "4e", 0, 0.25, 0.6431], ["Ge", "4a", 0, 0, 0], ["Ge", "4c", 0.25, 0.25, 0.25], ["O", "8h", 0, 0.0131, 0.7996], ["O", "8i", 0.2192, 0.25, 0.0003]], "relaxed_in": "r²SCAN+U (U = 2.5 eV on Fe)", "starting_structure": "a calculated one from the Open Quantum Materials Database"}, "values": {"electronic_permittivity": 5.11, "refractive_index": 2.26, "principal_refractive_indices": [2.25, 2.264, 2.27], "birefringence": 0.02, "reflectance_below_the_gap": 0.15, "electronic_polarisability_Å3_per_formula_unit": 11.4, "electronic_permittivity_tensor": [[5.15, 0, 0], [0, 5.13, 0], [0, 0, 5.06]], "born_charges_e": [{"site": "Fe", "mean": 2.73, "tensor": [[2.74, 0, 0], [0, 2.82, 0], [0, 0, 2.62]]}, {"site": "Ge1", "mean": 4.0, "tensor": [[3.17, 0, 0], [0, 4.62, 0.84], [0, 0.89, 4.2]]}, {"site": "Ge2", "mean": 3.59, "tensor": [[4.03, 0, 1.83], [0, 3.38, 0], [1.61, 0, 3.35]]}, {"site": "O1", "mean": -2.69, "tensor": [[-2.7, 0, 0], [0, -3.12, -0.09], [0, -0.27, -2.26]]}, {"site": "O2", "mean": -2.46, "tensor": [[-2.27, 0, 0.18], [0, -2.3, 0], [0.03, 0, -2.82]]}]}, "ground_state": {"method": "r²SCAN+U", "program": "dft", "energy_above_hull_meV_per_atom": 397, "magnetic_order": "antiferromagnetic"}, "notes_on_the_results": {"notes": ["Where the gap without exact exchange is narrow or closed, as it is here, HSE06's electronic permittivity can be far off.", "The structure's stability wasn't tested in HSE06. In r²SCAN+U a vibration at Γ is imaginary, at 221i cm⁻¹.", "The remaining notes are on the crystal's structure and ground state.", "The crystal's relaxation began in space group I4_1/amd with 14 atoms in the primitive cell, and didn't keep that symmetry.", "Against the structure on which the magnetic orders were first compared, the lowest one's relaxation shifts atoms by up to 0.26 Å."]}, "run_times": {"this_property": ["HSE06 single point (14 atoms, 48 k-points, spin-polarised): 2.4 min on 16 vCPUs (Intel Xeon).", "HSE06 DFPT permittivity and Born charges with their ground state (14 atoms, 48 k-points, further k-points of its own for the field's response, spin-polarised): 5.8 min on 32 vCPUs (Intel Xeon).", "Together these used 3.7 vCPU-hours."]}}